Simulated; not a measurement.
{"formula": "Mn3VO6", "space_group": "Cmc2_1", "property": "a calculation that gave no result", "of": {"calculation": "magnetocrystalline anisotropy", "settings": {"functional": "r2SCAN", "self-consistent": false}}, "method": {"name": "magnetocrystalline anisotropy, for the crystal as relaxed in r²SCAN+U (U = 1.7 eV on Mn and 1 eV on V)", "program": "dft"}, "notes": ["The remaining notes are on the crystal's structure and ground state.", "In our tests on oxides, the gap in r²SCAN with a U missed measured ones by 0.5 eV on average, and was about as often too wide as too narrow.", "r²SCAN+U can choose the wrong magnetic order, or give one to a crystal that really has none."], "structure": {"cell": {"a": 8.539, "b": 10.098, "c": 5.384}, "sites": [["Mn", "4a", 0, 0.0455, 0], ["Mn", "8b", 0.2032, 0.3765, 0.0528], ["V", "4a", 0, 0.3324, 0.5713], ["O", "4a", 0, 0.263, 0.8683], ["O", "4a", 0, 0.4996, 0.1143], ["O", "8b", 0.1505, 0.0083, 0.2565], ["O", "8b", 0.163, 0.2826, 0.4129]], "relaxed_in": "r²SCAN+U (U = 1.7 eV on Mn and 1 eV on V)", "starting_structure": "a calculated one from the Alexandria database"}, "ground_state": {"method": "r²SCAN+U", "program": "dft", "energy_above_hull_meV_per_atom": 44, "magnetic_order": "antiferromagnetic"}, "notes_on_the_results": {"notes": ["The anisotropy is not settled, since the spins' response to spin–orbit coupling comes out unstable. An unstable response may be the method's fault, or the calculated collinear order may be no minimum."]}, "run_times": {"this_calculation": ["r²SCAN single point with force-theorem magnetic anisotropy, stopped by an error, 3 runs (20 atoms, 54 k-points, spin-polarised): 49 to 83 s each on 16 vCPUs (AMD EPYC), summing to 3.1 min."]}}